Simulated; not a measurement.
{"formula": "BiSbTe3", "space_group": "P2/m", "property": "a dopant's or impurity's charge states, levels and formation energy", "of": {"defect": "Hf on Bi's site"}, "series": ["Guests on Bi's site in BiSbTe3 (P2/m)", "Hf on Bi's site in different crystals"], "results": {"r²SCAN+rVV10": {"method": {"name": "r²SCAN+rVV10 supercell at one k-point, searched from several starting structures in PBEsol, corrected for its size, and set against HSE06's band edges, with the energies of the states that are stable or nearly so from a larger supercell of 100 atoms at four k-points", "program": "VASP 6.6.1 for the supercells and the alignment of the band edges, and our DFT code for the host's permittivities, gap in HSE06 and competing phases, with our own scripts for the search, the relaxations and the size correction", "known_error": "As it's run here, against 33 measured levels of 4d and 5d metals on a site (21 in Si or Ge), this method was 0.18 eV off on average, or 14% of the gap (35% at worst), and mostly too high, where guessing mid-gap is 26% off. Any that it didn't find in the gap (5) count as at its edge. That passed our mark. As it's run here, 16 levels of single donors were 0.12 eV from measured ones on average, or 39% of their mean depth. It gave no value for 4 more, which may be the harder ones. For impurities of all sorts it missed our pass mark in Ge, since it lacked over a fifth of the levels and it often mistook the change from one guest to another: 29 levels were 24% of the gap off on average, and mostly too high. The tests of the method as it's run here weren't blind: the calculation, and our rules for which values count, were refined after results on those cases had been seen, though nothing was fitted to them. With earlier builds and no larger supercell, a blind test missed our pass mark on 20 donors, whose depths were 0.15 eV from measured ones on average (75% of the mean depth). Formation energies were checked only for 8 interstitial 3d metals in Si, and were 0.43 eV (16%) from measured ones on average, and mostly too low.", "formation_energies": "They are VASP's, all lowered by 0.01 eV, which is our DFT code's difference from it on single points at a charge of +1, each with its own elements. That is because VASP's PAW files here are lighter."}, "values": {"host_band_gap_in_HSE06_eV": 0.6, "stable_charges": [1, 0], "further_charges_may_be_stable": true, "transition_levels": [{"charges": "+1/0", "rests_on": "a hydrogen-like model with r²SCAN's band mass", "above_valence_band_eV": 0.6, "below_conduction_band_eV": 0.0, "kind": "shallow donor"}], "formation_energy_with_fermi_level_at_valence_band_top_eV": {"+1": 0.16, "0": 0.76}, "formation_energy_with_fermi_level_in_mid_gap_eV": 0.46, "growth_for_these_energies": {"favours_the_defect": "most", "chemical_potentials_from_elements_at_0_K_eV": {"Hf": -2.5, "Bi": -0.34}, "in_equilibrium_with": ["elemental Sb", "solid Sb₂Te₃ from the Materials Project", "solid Bi₂Te₃ from the Materials Project", "solid HfTe₂ from the Materials Project"]}}, "bader_charges": {"method": "Bader's partition of r²SCAN+rVV10's density in our DFT code, on VASP's structures and spins, in units of e. They are usually much smaller than formal charges.", "by_the_cell's_charge": {"+1": {"guest": 1.83, "atom_that_it_replaces": 0.77, "nearest_neighbours": [{"element": "Te", "count": 6, "mean_charge": -0.64, "in_the_perfect_crystal": -0.5}]}}}, "second_code": {"method": "Our DFT code repeated the stable states in r²SCAN+rVV10 as single points on VASP's structures and spins, with its own PAW files and its own energies of the elements. It then searched each for a lower electronic state, with the spin free and the atoms held. The structures, the band edges, any change in a larger supercell and any hydrogen-like estimate are taken from the first calculation, so those aren't checked.", "formation_energy_from_the_elements_in_mid_gap": {"VASP_eV": -1.69, "dft_eV": -1.7, "difference_as_percent": -0.6}, "search_by_charge": {"+1": "It found no state more than 0.05 eV lower."}}}, "HSE06": {"method": {"name": "HSE06 supercell at one k-point, with the atoms relaxed from where r²SCAN+rVV10 left them after a search in PBEsol, and corrected for its size, with r²SCAN+rVV10's changes of energy in a larger supercell of 100 atoms at four k-points", "program": "Our DFT code, after the semilocal runs in VASP 6.6.1, with our own scripts for the search, the relaxations and the size correction", "known_error": "As it's run here, against 33 measured levels of 4d and 5d metals on a site (21 in Si or Ge), this method was 0.12 eV off on average, or 10% of the gap (32% at worst), and mostly too high, where guessing mid-gap is 26% off. Any that it didn't find in the gap (6) count as at its edge. That passed our mark. As it's run here, 19 levels of single donors were 0.10 eV from measured ones on average, or 32% of their mean depth. It gave no value for 1 more, which may be the harder ones. For impurities of all sorts it missed our pass mark in Ge, since it lacked over a fifth of the levels and it often mistook the change from one guest to another: 30 levels were 24% of the gap off on average, and mostly too high. The tests of the method as it's run here weren't blind: the calculation, and our rules for which values count, were refined after results on those cases had been seen, though nothing was fitted to them. With an earlier build of VASP, no larger supercell and the atoms held, a blind test missed our pass mark on 20 donors, whose depths were 0.13 eV from measured ones on average (59% of the mean depth)."}, "values": {"host_band_gap_eV": 0.63, "stable_charges": [1, 0], "further_charges_may_be_stable": true, "transition_levels": [{"charges": "+1/0", "rests_on": "a hydrogen-like model with r²SCAN's band mass", "above_valence_band_eV": 0.63, "below_conduction_band_eV": 0.0, "kind": "shallow donor"}]}}, "DD-RSH-CAM": {"method": {"name": "DD-RSH-CAM supercell at one k-point, with the atoms relaxed from where r²SCAN+rVV10 left them after a search in PBEsol, and corrected for its size, with r²SCAN+rVV10's changes of energy in a larger supercell of 100 atoms at four k-points", "program": "Our DFT code, after the semilocal runs in VASP 6.6.1, with our own scripts for the search, the relaxations and the size correction", "known_error": "As it's run here, against 31 measured levels of 4d and 5d metals on a site (21 in Si or Ge), this method was 0.17 eV off on average, or 13% of the gap (32% at worst), and mostly too high, where guessing mid-gap is 25% off. Any that it didn't find in the gap (6) count as at its edge. That passed our mark. It gave no value for 2 more. As it's run here, 20 levels of single donors were 0.15 eV from measured ones on average, or 50% of their mean depth, and mostly too deep. For impurities of all sorts it missed our pass mark in Ge, since it lacked over a fifth of the levels and it often mistook the change from one guest to another: 30 levels were 23% of the gap off on average, and mostly too high. The tests of the method as it's run here weren't blind: the calculation, and our rules for which values count, were refined after results on those cases had been seen, though nothing was fitted to them. With an earlier build of VASP, no larger supercell and the atoms held, a blind test missed our pass mark on 17 donors, whose depths were 0.19 eV from measured ones on average (79% of the mean depth)."}, "values": {"host_band_gap_eV": 0.47, "stable_charges": [1, 0], "further_charges_may_be_stable": true, "transition_levels": [{"charges": "+1/0", "rests_on": "a hydrogen-like model with r²SCAN's band mass", "above_valence_band_eV": 0.47, "below_conduction_band_eV": 0.0, "kind": "shallow donor"}]}}}, "agreement": "The functionals r²SCAN+rVV10, HSE06 and DD-RSH-CAM agree that this defect can turn positive (a donor level), and that it is stable at a charge of +1 and 0. A level counts here however deep it is, and needn't dope the crystal. Further charges may be stable in each. The one level that can be compared is (+1/0): r²SCAN+rVV10, HSE06 and DD-RSH-CAM make it shallow by the same hydrogen-like model, and differ by under 1% of the gap. These results aren't independent: the hybrids start from r²SCAN+rVV10's structures and spins, or from each other's, and try no other charge, and r²SCAN+rVV10 takes HSE06's band edges.", "formation_energy_from_the_elements_in_mid_gap": {"about": "The guest comes from its element at 0 K, and any atom that it replaces returns to its own, so no compound limits their chemical potentials. The Fermi level is in the middle of HSE06's gap, and each method has its own lowest charge there. The elements have r²SCAN's structures and magnetic orders in each method, but for weak moments and moves worth under 0.05 eV, and any change that r²SCAN found in a larger supercell is added in each. Unless it's noted otherwise, the r²SCAN and rev-vdW-DF2 values are VASP's, shifted by our DFT code's difference from it on single points in r²SCAN. The HSE06 value comes from the same code and supercells as its levels, with no dispersion forces. The rev-vdW-DF2 value comes from single points in VASP on r²SCAN's structures and spins, at each charge within 0.5 eV of the lowest in r²SCAN. HSE06's and rev-vdW-DF2's formation energies haven't been checked against measurements. HSE06's value rests on elemental Hf, and a hybrid is poorly suited to a metal with partly filled d bands.", "r²SCAN+rVV10": {"program": "VASP, shifted towards our DFT code", "charge": 1, "energy_eV": -1.7}, "HSE06": {"program": "our DFT code", "charge": 1, "energy_eV": -1.89, "by_charge_with_fermi_level_at_valence_band_top_eV": {"+1": -2.21}}, "rev-vdW-DF2": {"program": "VASP, shifted towards our DFT code", "charge": 1, "energy_eV": -1.33}, "agreement": {"on_the_sign": "they agree", "spread_eV": 0.56, "spread_as_percent_of_the_mean_size": 34}}, "explaining_quantities": {"about": "These are for the first supercell, and the charges that came out stable, except those whose energy is only an estimate. Each functional relaxes from the last one's structure, and stops once it's predicted to gain under 8 meV more (16 in r²SCAN, after its first step), so distances may be a few hundredths of an Å off its own minimum, or still the last one's. One k-point can split bonds that should be equal, by as much as 6% for a soft centre in a narrow gap, and so a splitting of that size doesn't show a real distortion. A guest's move off its site may be false too. Orbitals are Kohn–Sham ones at the supercell's one k-point, which misses the band edges, and count from that functional's own valence-band top with no correction for the cell's charge, so they aren't transition levels. The nearest atoms needn't all be bonded.", "host_band_edges_on_r²SCAN+rVV10's_structure_with_the_mean_potentials_aligned": {"r²SCAN+rVV10": {"valence_band_top_eV": 0.0, "conduction_band_bottom_eV": 0.44}, "HSE06": {"valence_band_top_eV": -0.16, "conduction_band_bottom_eV": 0.44}}, "host_static_permittivity_in_r²SCAN_principal_values": [27.1, 157.0, 159.9], "r²SCAN+rVV10": {"moments_and_shares": "within VASP's atomic spheres", "nearest_atoms_of_the_replaced_atom_Å": {"Te": [3.05, 3.06, 3.09, 3.22, 3.22, 3.24]}, "by_charge": {"+1": {"nearest_atoms_Å": {"Te": [2.91, 2.91, 2.92, 2.93, 2.93, 2.95]}, "guest_off_its_site_Å": 0.22, "largest_move_of_a_host_atom_Å": 0.3, "the_cell's_moment_μB": 0, "highest_filled_orbital": {"eV": -0.29, "percent_on_the_guest": 3}, "lowest_empty_orbital": {"eV": 0.69, "percent_on_the_guest": 4}}}}, "HSE06": {"moments_and_shares": "Hirshfeld's and Voronoi's, in our DFT code", "nearest_atoms_of_the_replaced_atom_Å": {"Te": [3.04, 3.06, 3.08, 3.21, 3.21, 3.23]}, "by_charge": {"+1": {"nearest_atoms_Å": {"Te": [2.9, 2.91, 2.91, 2.91, 2.92, 2.92]}, "guest_off_its_site_Å": 0.24, "largest_move_of_a_host_atom_Å": 0.31, "the_cell's_moment_μB": 0, "highest_filled_orbital": {"eV": -0.29, "percent_on_the_guest": 2}, "lowest_empty_orbital": {"eV": 0.96, "percent_on_the_guest": 2}}}}, "DD-RSH-CAM": {"moments_and_shares": "Hirshfeld's and Voronoi's, in our DFT code", "nearest_atoms_of_the_replaced_atom_Å": {"Te": [3.05, 3.06, 3.09, 3.22, 3.22, 3.24]}, "by_charge": {"+1": {"nearest_atoms_Å": {"Te": [2.91, 2.91, 2.92, 2.92, 2.92, 2.93]}, "guest_off_its_site_Å": 0.24, "largest_move_of_a_host_atom_Å": 0.32, "the_cell's_moment_μB": 0, "highest_filled_orbital": {"eV": -0.31, "percent_on_the_guest": 2}, "lowest_empty_orbital": {"eV": 0.78, "percent_on_the_guest": 2}}}}}, "structure": {"host": {"relaxed_in": "r²SCAN+rVV10", "relaxed_by": "our DFT code", "cell": {"a": 7.526, "b": 4.339, "c": 10.692, "beta": 103.61}, "sites": [["Bi", "2m", 0.3967, 0, 0.1951], ["Sb", "2n", 0.1013, 0.5, 0.8084], ["Te", "1a", 0, 0, 0], ["Te", "1e", 0.5, 0.5, 0], ["Te", "2m", 0.2064, 0, 0.646], ["Te", "2n", 0.2771, 0.5, 0.3604]], "starting_structure": "an ordered model of a disordered alloy, made by putting other elements into a structure from the Materials Project or the Crystallography Open Database and relaxing it with the learned potential PET-OMat"}, "defect_in_r²SCAN+rVV10": {"supercell_vectors_Å": [[-7.526, 8.678, 0.004], [5.016, 4.339, 10.388], [2.51, 8.678, -10.393]], "the_16_nearest_atoms_from_the_guest_by_charge_Å": {"+1": [["Te", 2.38, -0.01, 1.69], ["Te", -1.2, -1.98, 1.76], ["Te", -1.17, 1.99, 1.79], ["Te", -2.37, -0.01, -1.72], ["Te", 1.2, 2.05, -1.72], ["Te", 1.18, -2.06, -1.74], ["Sb", -3.72, 2.16, 0.19], ["Bi", 0.0, -4.32, 0.21], ["Sb", -3.75, -2.15, 0.18], ["Bi", 0.01, 4.33, 0.23], ["Sb", 3.77, -2.2, 0.15], ["Sb", 3.79, 2.19, 0.18], ["Sb", -1.26, 2.17, -3.86], ["Sb", -1.26, -2.2, -3.85], ["Bi", 2.54, -0.01, -3.88], ["Te", -4.92, -0.01, 1.88]]}}}, "notes": {"on all the methods": ["Charges from +1 to −1 were calculated, in a supercell of 50 atoms whose images lie 11.5 Å apart. There, at one mean-value k-point, away from Γ, VASP relaxed 20 defect structures with PBEsol, and then, with r²SCAN+rVV10, the best at each charge that the defect held. A relaxation stops, often at its first step in the second functional, once it is predicted to gain under 4 meV more in the first or 8 meV in the second (16 after its first step), and that gain is counted. One that runs out of steps may have up to 50 meV left. The size correction (after Kumagai and Oba) uses a static permittivity of 27 to 160 by axis. Across a direct gap of only 0.47 eV that permittivity may be too large, and so the correction too small. It may also be unconverged. Of the structures in PBEsol, 4 began from random distortions, at a charge of +1. Where PBEsol left other forms near the best there, the lowest few were relaxed in r²SCAN+rVV10 too. That stage found no clearly lower state that is counted.", "Only the nearest neighbours are listed, so longer bonds may be left out.", "Every value leaves out spin–orbit coupling, which in r²SCAN+rVV10 narrows the host's gap by 0.35 eV (78%). It is strong in the 5d shell of Hf, so any level or spin that involves that shell is less sure.", "The host was relaxed with its symmetry kept. On a coarser k-mesh that both codes took, VASP's gap with the supercell's PAW files differs from our DFT code's in HSE06 by −0.069 eV (−11.4%), and in DD-RSH-CAM by −0.055 eV (−11.9%). The conduction-band bottom is set by our DFT code's gap, so depths below it from VASP's cells would change by as much against VASP's own.", "DD-RSH-CAM's share of exact exchange comes from the electronic permittivity in r²SCAN, and wasn't made self-consistent. Fitted to the screening in the random-phase approximation on r²SCAN's bands, its inverse range is 1.17 Å⁻¹.", "Spin–orbit coupling closes the host's gap in r²SCAN, or nearly does, and may invert its bands, so that gap's change may understate how far the edges move.", "The search can still miss a lower structure. In 91 settled defects of a random sample, twelve further random starting structures at each charge that they held lowered the least energy at some Fermi level by over 0.1 eV in 11, in r²SCAN's first supercell. The median of those falls was 0.4 eV (17% of the gap), and the largest 1.9 eV. Counting unstable charges too, 27 of 424 states fell by over 0.1 eV. This record's values include no such further random structures.", "To scale any error here, 0.1 eV is 17% of this crystal's gap in HSE06. The tests and other runs of ours that the methods' notes cite mostly used earlier builds of the programs."], "on r²SCAN+rVV10": ["Aligned by the mean electrostatic potential, HSE06's valence-band top lies 0.16 eV below r²SCAN+rVV10's, and its conduction-band bottom 0.01 eV above r²SCAN+rVV10's, whose gap is 0.44 eV with the supercell's settings. Unless it is said below, a deep level stays put while those edges move, so its depth changes by that edge's shift.", "With r²SCAN+rVV10, VASP also relaxed the states that are stable or nearly so in a larger supercell, of 100 atoms whose images lie 15.1 Å apart, and corrected them likewise. That changed their energies by +0.09 eV at +1. In that cell they and the perfect crystal were last relaxed with four k-points in place of one, which by itself changed their energies by up to 0.02 eV. The results include those changes, while the structures are the first cell's. Any other charge takes the change of the nearest one that was repeated. Counting from the valence-band top, the first cell alone gave (+1/0) shallow, under 0.01 eV from the conduction-band bottom by a hydrogen-like model.", "The level (+1/0) is shallow: no deeper state of its electron was found by a search that began in PBEsol, and a hydrogen-like model with a calculated band mass of 0.17 free-electron masses binds it by under 0.01 eV.", "At a charge of +1, it has 6 Te at 2.91 to 2.95 Å, where Bi had 6 Te at 3.06 to 3.23 Å.", "These energies put the crystal 2 meV per atom above its competing phases of other formulas, which is within the functional's error, so it is taken as level with them, which narrows the chemical potentials' range or fixes them.", "Where Hf has a partly filled d or f shell, its levels are less sure, since r²SCAN misplaces such a shell. At a charge of −1 the extra electrons spread widely from each of the search's usual starting structures that settled in PBEsol, whose conduction band lies too low. So four distorted starting structures were relaxed again at a k-point where that band lies 0.32 eV higher. None gave a settled structure with those electrons localised in the gap. A DX centre isn't ruled out.", "The chemical potentials rest on energies at 0 K in r²SCAN+rVV10, by our DFT code, of the elements, the host and any competing phases, each relaxed within its symmetry and searched for lower magnetic states in small cells. Those phases were picked from lists of known and predicted crystals by earlier calculations and learned potentials' estimates, so one may have been missed. Unmeasured cells that seem to be only the host with a little of the guest weren't counted."], "on HSE06": ["Our DFT code then relaxed the perfect cell and two of the defect's structures in HSE06, on the same lattice but without dispersion forces. The perfect cell's atoms moved by up to 0.05 Å, which gained 0.05 eV, and the defect's structures were given the same moves beforehand. The valence-band top and the gap of 0.63 eV are HSE06's by our DFT code for the crystal's own cell, whose atoms were relaxed likewise, but on a k-mesh and with its symmetry kept. That widened the gap by 0.03 eV.", "At each structure's end our DFT code searched for a lower electronic state, with the net spin free. The atoms were held in that search, so it can miss a state that is lower only once they have moved. For the states that count it found none more than 0.03 eV lower.", "With r²SCAN+rVV10, VASP also relaxed the states that are stable or nearly so in a larger supercell, of 100 atoms whose images lie 15.1 Å apart, and corrected them likewise. That changed their energies by +0.09 eV at +1. In that cell they and the perfect crystal were last relaxed with four k-points in place of one, which by itself changed their energies by up to 0.02 eV. HSE06 wasn't run in that cell, and its energies at those charges are given the same changes. Any other charge takes the change of the nearest one that was repeated.", "As the Fermi level rises through the gap, the defect's charge goes from +1 to 0. (+1/0) is shallow: no deeper state of its electron was found, and a hydrogen-like model with a calculated band mass of 0.17 free-electron masses binds it by under 0.01 eV. No negative state was found to be stable in the gap.", "Counting from the valence-band top, the study from r²SCAN+rVV10's energies, in HSE06's gap of 0.60 eV on r²SCAN's structure, has (+1/0) shallow, under 0.01 eV from the conduction-band bottom by a hydrogen-like model.", "At a charge of +1, it has 6 Te at 2.91 Å, where Bi had 6 Te at 3.06 to 3.22 Å.", "In HSE06 some of the charge is in a band at a charge of 0, so that state is left out.", "The defect's own relaxation in HSE06 gained 0.02 eV at +1.", "Where Hf has a partly filled d or f shell, its levels are less sure, since its starting structures and spins come from semilocal functionals, and a hybrid too can misplace such a shell. At a charge of −1 the extra electrons spread widely from each of the search's usual starting structures that settled in PBEsol, whose conduction band lies too low. So four distorted starting structures were relaxed again at a k-point where that band lies 0.32 eV higher. None gave a settled structure with those electrons localised in the gap. A DX centre isn't ruled out.", "These further numbers aren't settled. A state at a charge of 0 isn't counted, since some of the charge is in a band. If it is counted, then by HSE06's own states, at +1 and 0, (+1/0) lies 0.21 eV inside the conduction band. The energy of so spread an electron depends on the cell. At its one k-point, the perfect crystal's lowest empty level lies 0.26 eV above the conduction-band bottom, and the electron gains up to 0.08 eV by exchange with itself.", "A shallow level's depth isn't the hybrid's own, since the model takes the mass and permittivity that the study in r²SCAN used."], "on DD-RSH-CAM": ["Our DFT code then relaxed the perfect cell and two of the defect's structures in DD-RSH-CAM, on the same lattice but without dispersion forces. The perfect cell's atoms moved by up to 0.02 Å, which gained 0.00 eV, and the defect's structures were given the same moves beforehand. The valence-band top and the gap of 0.47 eV are DD-RSH-CAM's by our DFT code for the crystal's own cell, whose atoms were relaxed likewise, but on a k-mesh and with its symmetry kept. That widened the gap by 0.01 eV. DD-RSH-CAM's share of exact exchange falls from 100% at short range to 3% at long range, which is the inverse of the crystal's electronic permittivity, and is half way between at 0.4 Å.", "At each structure's end our DFT code searched for a lower electronic state, with the net spin free. The atoms were held in that search, so it can miss a state that is lower only once they have moved. For the states that count it found none more than 0.03 eV lower.", "With r²SCAN+rVV10, VASP also relaxed the states that are stable or nearly so in a larger supercell, of 100 atoms whose images lie 15.1 Å apart, and corrected them likewise. That changed their energies by +0.09 eV at +1. In that cell they and the perfect crystal were last relaxed with four k-points in place of one, which by itself changed their energies by up to 0.02 eV. DD-RSH-CAM wasn't run in that cell, and its energies at those charges are given the same changes. Any other charge takes the change of the nearest one that was repeated.", "As the Fermi level rises through the gap, the defect's charge goes from +1 to 0. (+1/0) is shallow: no deeper state of its electron was found, and a hydrogen-like model with a calculated band mass of 0.17 free-electron masses binds it by under 0.01 eV. No negative state was found to be stable in the gap.", "Counting from the valence-band top, the study from r²SCAN+rVV10's energies, in HSE06's gap of 0.6 eV, has (+1/0) shallow, under 0.01 eV from the conduction-band bottom by a hydrogen-like model.", "At a charge of +1, it has 6 Te at 2.91 to 2.93 Å, where Bi had 6 Te at 3.06 to 3.23 Å.", "In DD-RSH-CAM some of the charge is in a band at a charge of 0, so that state is left out.", "The defect's own relaxation in DD-RSH-CAM gained 0.01 eV at +1.", "Where Hf has a partly filled d or f shell, its levels are less sure, since its starting structures and spins come from semilocal functionals, and a hybrid too can misplace such a shell. At a charge of −1 the extra electrons spread widely from each of the search's usual starting structures that settled in PBEsol, whose conduction band lies too low. So four distorted starting structures were relaxed again at a k-point where that band lies 0.32 eV higher. None gave a settled structure with those electrons localised in the gap. A DX centre isn't ruled out.", "These further numbers aren't settled. A state at a charge of 0 isn't counted, since some of the charge is in a band. If it is counted, then by DD-RSH-CAM's own states, at +1 and 0, (+1/0) lies 0.22 eV inside the conduction band. The energy of so spread an electron depends on the cell. At its one k-point, the perfect crystal's lowest empty level lies 0.25 eV above the conduction-band bottom, and the electron gains up to 0.06 eV by exchange with itself.", "A shallow level's depth isn't the hybrid's own, since the model takes the mass and permittivity that the study in r²SCAN used."]}, "run_times": ["HSE06 single point, with a search for lower states, in our DFT code (50 atoms): 13 s on one H100.", "HSE06 relaxation, with a search for lower states, in our DFT code, 3 runs (50 atoms): 161 to 1,495 s each on 8 vCPUs (AMD EPYC, Intel Xeon).", "HSE06 band edges of the host in our DFT code (10 atoms): 12 s on 16 vCPUs (AMD EPYC).", "HSE06 relaxation of the host's own cell in our DFT code (10 atoms): 47 s on 8 vCPUs (AMD EPYC).", "HSE06 band edges of the host in our DFT code (10 atoms): 24 s on 8 vCPUs (AMD EPYC).", "DD-RSH-CAM single point, with a search for lower states, in our DFT code (50 atoms): 219 s on 8 vCPUs (AMD EPYC).", "DD-RSH-CAM relaxation, with a search for lower states, in our DFT code, 3 runs (50 atoms): 155 to 884 s each on 8 vCPUs (AMD EPYC, Intel Xeon).", "DD-RSH-CAM band edges of the host in our DFT code (10 atoms): 14 s on 16 vCPUs (AMD EPYC).", "DD-RSH-CAM relaxation of the host's own cell in our DFT code (10 atoms): 58 s on 8 vCPUs (AMD EPYC).", "DD-RSH-CAM band edges of the host in our DFT code (10 atoms): 74 s on 8 vCPUs (Intel Xeon).", "HSE06 single point of a reference in our DFT code, 2 runs (2 atoms): 16 to 21 s each on 8 vCPUs (AMD EPYC).", "r²SCAN+rVV10 single point, with a search for lower states, in our DFT code, 2 runs (50 atoms): 138 to 188 s each on 8 vCPUs (Intel Xeon).", "r²SCAN+rVV10 single point of a reference in our DFT code, 2 runs (2 atoms): 6 to 22 s each on 8 vCPUs (Intel Xeon)."]}